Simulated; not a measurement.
{"formula": "RbTlPtF6", "space_group": "P312", "property": "effective masses", "method": {"name": "r²SCAN without spin–orbit coupling or phonons, as the bare bands' conductivity masses, averaged over each edge's carriers at 300 K", "program": "The DFT code and BoltzTraP2 26.3.1"}, "notes": ["A carrier's mass is the harmonic mean over directions.", "The distance to the next band is the least at one k-point, among the states within 0.1 eV of the edge.", "Spin–orbit coupling on its heavy atoms can change the masses markedly.", "Coordinates of k are in the reciprocal axes of the conventional cell.", "The remaining notes are on the crystal's structure and ground state.", "In our tests on compounds of Rh, Ir, Pd, Pt or Au with oxygen or a halogen, the gap in r²SCAN was typically 30 to 50% narrower than HSE06's, which may itself be too wide.", "With spin–orbit coupling a gap in r²SCAN is usually too narrow, so it needn't be nearer the real one than the gap without."], "caution": "Some of these results are doubtful; see the notes after them.", "structure": {"cell": {"a": 6.442, "c": 5.208}, "sites": [["Rb", "1a", 0, 0, 0], ["Tl", "1d", "1/3", "2/3", 0.5], ["Pt", "1f", "2/3", "1/3", 0.5], ["F", "6l", 0.4154, 0.0865, 0.7125]], "relaxed_in": "r²SCAN", "starting_structure": "a calculated one from the Alexandria database"}, "values": {"electron_mass_mₑ": 4.7, "electron_masses_by_direction_mₑ": {"in the ab plane": 6.6, "along c": 3.0}, "electron_density_of_states_mass_mₑ": 7.8, "effective_density_of_conduction_states_at_300_K_per_cm3": 5.4e+20, "conduction_bottom_at": "L", "distance_to_the_next_conduction_band_eV": 0.06, "hole_mass_mₑ": 12, "hole_masses_by_direction_mₑ": {"in the ab plane": 13, "along c": 11}, "hole_density_of_states_mass_mₑ": 16, "effective_density_of_valence_states_at_300_K_per_cm3": 1.7e+21, "valence_top_at": "near k = (0.33, 0.33, 0.03)", "distance_to_the_next_valence_band_eV": 0.36}, "ground_state": {"method": "r²SCAN", "program": "dft", "energy_above_hull_meV_per_atom": 71, "magnetic_order": "none"}, "notes_on_the_results": {"on_the_method": {"known_error": "We have no test on bands as narrow as its electrons' and holes', whose masses depend strongly on the functional, and whose real carriers often hop as small polarons."}}, "run_times": {"this_property": ["r²SCAN single point with band energies, 2 runs (9 atoms, 80 k-points): 3 s (bands at 1 k-point) and 11 s (bands at 44 k-points) on 4 vCPUs.", "r²SCAN single point with band energies, 3 runs (9 atoms, 80 k-points): from 9 s (bands at 243 k-points) to 14 s (bands at 320 k-points) on 16 vCPUs, summing to 33 s.", "BoltzTraP2, band interpolation and Boltzmann transport (9 atoms, 4 bands, 247 irreducible k-points): 4 s on 4 vCPUs (AMD EPYC).", "Together these used 10 vCPU-minutes."]}}